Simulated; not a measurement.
{"formula": "Ba5La3Se8", "space_group": "R-3m", "property": "optical response and colour of a metal", "method": {"name": "r²SCAN+rVV10", "program": "dft", "known_error": "In our tests on 21 metals, its reflectance near 633 nm missed the measured one by 4 percentage points in the median, but by 19 to 28 in copper, TiN and AuAl₂, and in an earlier test by 38 in VN."}, "notes": ["The spectrum is that of independent particles, without local fields or spin–orbit coupling. The free electrons' damping isn't calculated, but taken as 0.1 eV. The transitions between bands are smeared by 0.1 eV, and their lifetimes, which would smooth peaks and dips, are left out.", "A reflectance is a flat surface's at normal incidence, and the colour is that of its mirror reflection in daylight. They and ε are means over polarisations. The film is free-standing and has that mean ε, and the sunlight is AM1.5G. The sphere is far smaller than the wavelength, and a value for a range is a mean over photon energy. The dip is the lowest clear local minimum from 390 to 750 nm, and its place is only rough.", "r²SCAN+rVV10 misplaces the f levels of La, so the transitions from or to them are unreliable.", "The lowest plasmon is taken as the first energy at which ε₁ rises through zero with an ε₂ under 2, or under 5 if that zero is sharp. The strongest peak of energy loss can lie far higher."], "values": {"unscreened_plasma_energy_of_free_electrons_eV": 3.42, "polarisation_of_plasmon_and_onset": "none, as they are those of the mean ε", "lowest_plasmon_eV": 1.42, "interband_onset_eV": null, "width_of_clear_window_above_plasmon_eV": 0.0, "reflectance_percent": {"450 nm": 13, "550 nm": 7, "633 nm": 6, "650 nm": 6}, "permittivity_at_633_nm": {"ε1": 1.9, "ε2": 1.1}, "dip_in_reflectance": {"wavelength_nm": 620, "reflectance_percent": 6}, "interband_ε2": {"0.5 eV": 3.5, "0.75 eV": 1.2, "1 eV": 0.51, "1.25 eV": 0.6, "1.5 eV": 1.4, "2 eV": 0.88, "3 eV": 0.31, "5 eV": 5.9}, "colour_CIELAB": {"L*": 33, "a*": 2, "b*": -18, "C*": 18}, "sunlight_absorbed_by_an_opaque_piece_percent": 68, "daylight_through_a_10_nm_film_percent": 92, "width_of_hyperbolic_range_eV": 0.0, "absorption_of_a_small_sphere_in_water_um2_per_um3": {"400 to 700 nm": 3.6, "700 to 1350 nm": 27}, "mean_interband_ε2_from_800_to_2500_nm": 1.1}, "structure": {"cell": {"a": 8.978, "c": 22.293}, "sites": [["Ba", "3a", 0, 0, 0], ["Ba", "3b", 0, 0, 0.5], ["Ba", "9d", 0.5, 0, 0.5], ["La", "9e", 0.5, 0, 0], ["Se", "6c", 0, 0, 0.2574], ["Se", "18h", 0.1609, 0.8391, 0.589]], "relaxed_in": "r²SCAN+rVV10", "starting_structure": "a calculated one from the Alexandria database"}, "ground_state": {"method": "r²SCAN+rVV10", "program": "dft", "energy_above_hull_meV_per_atom": 33, "magnetic_order": "none"}, "notes_on_the_results": {"notes": ["With the transitions between bands, the lowest plasmon lies at 1.42 eV, where the mean ε₁ rises through zero and ε₂, with the free electrons' part, is 1.5. By axis, the lowest plasmons are: 1.39 eV across c and 1.49 eV along c.", "Up to 8 eV, the mean ε₂ of the transitions between bands has local peaks of 1.5 at 1.6 eV and 8.0 at 6.2 eV. It is already over 1 at 0.3 eV, the lowest energy that is looked at, so no onset is given. But it falls under 1 higher up. Counting only energies below 5 eV, it stays there longest from 1.94 eV, and that stretch ends at 3.26 eV. It is over 1 at the plasmon, so no clear window, in which it would stay under 1, opens there.", "Between 0.5 and 5 eV, a small sphere of it in water absorbs with its most prominent peak at 1.15 eV, where its cross-section for each volume is 101 μm² per μm³ and ε is −3.7 + 1.2i for the polarisation that absorbs most. The sphere's plasmon needs ε₁ near −3.5 and a small ε₂.", "From 1.39 eV to 1.48 eV, ε₁ is negative for one polarisation and positive for another. But to count as hyperbolic it has to be larger in size than ε₂ in both, and no such range is 0.05 eV wide. Within that stretch it comes nearest at 1.44 eV, where ε is 0.42 + 1.8i across c and −0.32 + 1.2i along c."]}, "run_times": {"this_property": ["r²SCAN+rVV10 single point with independent-particle optics (16 atoms, 5×5×5 k-mesh, 306 bands, k·p interpolation between the k-points): 1.8 min on 16 vCPUs (Intel Xeon)."]}}